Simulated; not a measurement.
{"property": "how strain changes a hop's barrier", "host": "fcc Cu", "formula": "Cu", "defect": "Ga on a site of Cu paired with a vacancy of Cu", "symbol": "Ga_Cu–v_Cu", "method": "Plane-wave PAW DFT, in a supercell of 108 sites with 4×4×4 k-points, Methfessel–Paxton smearing of 0.2 eV and the defect's own symmetry, at 0 K and without vibrations, dispersion or spin–orbit coupling. The starts are the lowest form and the highest saddle of the lowest path for long-range travel that a search with elastic bands had found in r²SCAN, without strain and with an older build. That path keeps the vacancy within 3.6 Å of the guest. PBEsol relaxed the atoms to 0.005 eV/Å without strain, and to 0.01 at each strain of the series. The saddle, to twice those forces, came from a minimum-mode search on 2×2×2 k-points that tested its curvature and order once but not its ends, and was mostly followed by relaxations across that mode and our own Newton steps along it. r²SCAN and RPBE each moved the atoms again, without strain. Each method has its own lattice and elastic constants, and its cutoff's middle is 390 eV in PBEsol, 450 eV in r²SCAN and 390 eV in RPBE. Each relaxed cell was searched for lower electronic states of that symmetry. A strained one starts from the unstrained structure and magnetic order, so another form may come lower under strain. Dipoles come from the stress less the perfect supercell's, averaged over the defect's own symmetry.", "known_error": "This kind missed its check against measurements. The main methods missed five measured migration volumes, all small and four of them in metals, by 93% of their mean size on average, and one in its sign. PBEsol came within 15% on average of ten activation volumes of diffusion in Cu, Ag, Au and Al, but those are mostly the vacancy's formation. Five interstitials' anisotropies at rest in bcc metals came within 4% on average, though four were measured only as one range. No compound or saddle's anisotropy was checked. The k-mesh suits the barrier and the migration volume, in which its error mostly cancels, but is coarse for each state's own relaxation volume and dipole. ", "definitions": "Strain and stress are positive in tension. The conventional cell's a lies along x and its b in the plane of x and y, and tensors are listed as xx, yy, zz, yz, xz and xy. The elastic dipole is minus the formation energy's slope in the strain, with the atoms' chemical potentials fixed. The relaxation volume is that energy's slope in the pressure, where 1 Å³ is 6.24 meV/GPa. It's the crystal's change of volume at a fixed number of sites. An atom's listed neighbours are only its nearest, and may leave out bonds that are over about a tenth longer. So these volumes and the series leave out the new site that a vacancy's atom may take elsewhere, which its formation volume and enthalpy would include. The barrier is the saddle's energy over the lowest form's, which needn't lie beside it, and leaves out the defect's formation. The migration dipole is the saddle's less the mean over the lowest form's orientations, and a positive migration volume means that pressure raises the barrier. Under biaxial strain the crystal is a film on the named plane with a free face, and under uniaxial stress a bar along the named direction with free sides, both by linear elasticity. Slopes are for the printed orientation under each equivalent plane or direction. The series takes at each sign the one that lowers the energy most, as if the defect could turn, and does so for the form and the saddle separately, so it gives the easiest copy of this hop, which needn't be enough for long-range travel. The barrier's slopes hold only while a strain splits the lowest form's orientations by less than kT.", "notes": ["Another form lay within 0.15 eV of the lowest, and could fall below it under strain."], "host_crystal": {"space_group": "Fm-3m", "a_b_c_Å": {"PBEsol": [3.563, 3.563, 3.563], "r²SCAN": [3.576, 3.576, 3.576], "RPBE": [3.673, 3.673, 3.673]}, "volume_per_atom_Å3": {"PBEsol": 11.31, "r²SCAN": 11.43, "RPBE": 12.39}, "bulk_modulus_GPa": {"PBEsol": 168, "r²SCAN": 163, "RPBE": 124}, "elastic_constants_in_PBEsol_GPa": {"C11": 210, "C12": 148, "C44": 93}}, "lowest_form": {"structure_in_PBEsol": {"point_group_within_0.04_Å": "mm2", "in_words": "One Ga has 11 Cu at 2.49 to 2.61 Å, and lies on a site of Cu, which in the perfect crystal has 12 neighbours at a mean 2.52 Å. A site of Cu, which in the perfect crystal has 12 neighbours at a mean 2.52 Å, is empty, with 1 Ga at 2.43 Å and 11 Cu at 2.49 to 2.51 Å from its middle.", "nearest_atoms_Å": ["Ga -0.86 -0.86 0.00", "Cu 0.88 -0.90 1.79", "Cu -0.90 2.63 0.00", "Cu -0.90 0.88 1.79", "Cu 0.86 2.62 1.76", "Cu 2.63 -0.90 0.00", "Cu 0.88 -0.90 -1.79", "Cu 2.62 2.62 0.00", "Cu 2.62 0.86 1.76", "Cu -0.90 0.88 -1.79", "Cu 0.86 2.62 -1.76", "Cu 2.62 0.86 -1.76", "Cu -2.70 0.87 0.00", "Cu 0.87 -2.70 0.00", "Cu -2.71 -0.92 1.79", "Cu -0.92 -2.71 1.79", "Cu -2.71 -0.92 -1.79", "Cu -0.92 -2.71 -1.79", "Cu -2.71 -2.71 0.00"]}, "Bader_charges_and_volumes_in_PBEsol": "Ga +0.33 e and 12.9 Å³", "elastic_dipole_eV": {"PBEsol": [-1.6, -1.6, -1.2, 0.0, 0.0, -0.1], "r²SCAN": [-1.5, -1.5, -1.2, 0.0, 0.0, 0.0], "RPBE": [-1.1, -1.1, -0.8, 0.0, 0.0, 0.0]}, "relaxation_volume_Å3": {"PBEsol": -1.4, "r²SCAN": -1.4, "RPBE": -1.3}}, "saddle": {"structure_in_PBEsol": {"point_group_within_0.04_Å": "m", "in_words": "One Ga has 12 Cu at 2.48 to 2.69 Å, and lies on a site of Cu, which in the perfect crystal has 12 neighbours at a mean 2.52 Å. One Cu lies between the sites, with 4 Cu at 2.33 to 2.35 Å. A site of Cu, which in the perfect crystal has 12 neighbours at a mean 2.52 Å, is empty, with 1 Ga at 2.38 Å and 10 Cu at 2.42 to 2.66 Å from its middle. A site of Cu, which in the perfect crystal has 12 neighbours at a mean 2.52 Å, is empty, with 11 Cu at 2.41 to 2.66 Å from its middle.", "nearest_atoms_Å": ["Ga -1.92 -0.62 0.00", "Cu 0.64 0.23 0.00", "Cu 1.56 1.11 1.94", "Cu 1.56 1.11 -1.94", "Cu -0.26 -0.72 1.95", "Cu -0.26 -0.72 -1.95", "Cu -0.18 -2.39 0.00", "Cu 3.22 1.04 0.00", "Cu 1.48 2.77 0.00", "Cu 3.27 -2.44 0.00", "Cu -1.99 2.83 0.00", "Cu -2.00 1.09 1.80", "Cu -2.00 1.09 -1.80", "Cu -0.24 2.83 1.78", "Cu 3.27 -0.69 1.78", "Cu -0.24 2.83 -1.78", "Cu 3.27 -0.69 -1.78", "Cu 1.53 -2.45 1.78", "Cu 1.53 -2.45 -1.78", "Cu -3.80 1.08 0.00"]}, "Bader_charges_and_volumes_in_PBEsol": "Ga +0.32 e and 12.4 Å³; Cu +0.06 e and 13.3 Å³"}, "hop": {"largest_moves_between_its_ends": "Cu by (-1.7, 1.8, 0.0) Å", "barrier_eV": {"PBEsol": 0.84, "r²SCAN": 0.82, "RPBE": 0.71}, "migration_dipole_eV": {"PBEsol": [-0.3, -0.4, 5.8, 0.0, 0.0, 0.4], "r²SCAN": [-0.2, -0.2, 5.7, 0.0, 0.0, 0.3], "RPBE": [-0.3, -0.4, 5.0, 0.0, 0.0, 0.4]}, "migration_volume_Å3": {"PBEsol": 1.6, "r²SCAN": 1.7, "RPBE": 1.9}, "slopes_of_the_barrier": {"meV_per_%_of_biaxial_strain": {"(1 1 1), (1 1 -1)": {"PBEsol": -16, "r²SCAN": -19, "RPBE": -15}, "(1 -1 -1), (1 -1 1)": {"PBEsol": -26, "r²SCAN": -26, "RPBE": -23}}, "meV_per_%_of_strain_under_uniaxial_stress": {"[1 0 0]": {"PBEsol": 25, "r²SCAN": 25, "RPBE": 22}, "[0 1 0]": {"PBEsol": 27, "r²SCAN": 25, "RPBE": 23}, "[0 0 1]": {"PBEsol": -61, "r²SCAN": -59, "RPBE": -53}}}, "classical_rates_with_an_assumed_prefactor_of_1e13_per_s": {"at_400_°C": {"log10_of_hops_per_s": {"PBEsol": 6.7, "r²SCAN": 6.8, "RPBE": 7.7}, "factor_at_1_GPa_of_pressure": {"PBEsol": 0.84, "r²SCAN": 0.83, "RPBE": 0.82}, "range_of_the_methods_in_decades": 0.9}}}, "agreement_of_the_methods": "Each of the defect's volumes and slopes has 3 methods. Of the 7 that aren't close to zero, they agree on every sign, and their range is a median 13% of the largest size.", "series_in_PBEsol": {"hydrostatic_pressure": {"volume_change_%": [-1.5, 0.0, 1.5], "pressure_GPa": [2.62, 0.0, -2.42], "lowest_form": {"mean_distance_from_Ga_to_its_11_nearest_Cu_Å": [2.525, 2.539, 2.553], "mean_distance_from_an_empty_site_of_Cu_to_its_neighbours_Å": [2.478, 2.494, 2.51]}, "saddle": {"mean_distance_from_Ga_to_its_12_nearest_Cu_Å": [2.554, 2.567, 2.581], "mean_distance_from_an_empty_site_of_Cu_to_its_neighbours_less_any_that_has_left_its_site_Å": [2.521, 2.534, 2.548]}, "barrier_eV": [0.863, 0.837, 0.813]}, "biaxial_strain_on_(1 1 1)_unless_another_is_named": {"strain_%": [-2.0, -1.0, 0.0, 1.0, 2.0], "stress_GPa": [-7.39, -3.45, 0.0, 3.0, 5.59], "volume_change_per_unit_strain": 1.28, "lowest_form": {"plane": ["(1 -1 -1)", "(1 -1 -1)", null, "(1 1 1)", "(1 1 1)"], "mean_distance_from_Ga_to_its_11_nearest_Cu_Å": [2.519, 2.529, 2.539, 2.552, 2.566], "mean_distance_from_an_empty_site_of_Cu_to_its_neighbours_Å": [2.468, 2.481, 2.494, 2.508, 2.521]}, "saddle": {"plane": ["(1 1 1)", "(1 1 1)", null, "(1 -1 -1)", "(1 -1 -1)"], "mean_distance_from_Ga_to_its_12_nearest_Cu_Å": [2.543, 2.555, 2.567, 2.579, 2.59], "mean_distance_from_an_empty_site_of_Cu_to_its_neighbours_less_any_that_has_left_its_site_Å": [2.511, 2.523, 2.534, 2.548, 2.562]}, "barrier_eV": [0.872, 0.855, 0.837, 0.809, 0.774]}, "uniaxial_stress_along_[1 0 0]_unless_another_is_named": {"strain_%": [-1.0, 0.0, 1.0], "stress_GPa": [-0.84, 0.0, 0.92], "volume_change_per_unit_strain": 0.17, "lowest_form": {"direction": ["[1 0 0]", null, "[0 0 1]"], "mean_distance_from_Ga_to_its_11_nearest_Cu_Å": [2.539, 2.539, 2.544], "mean_distance_from_an_empty_site_of_Cu_to_its_neighbours_Å": [2.492, 2.494, 2.495]}, "saddle": {"direction": ["[0 1 0]", null, "[0 0 1]"], "mean_distance_from_Ga_to_its_12_nearest_Cu_Å": [2.568, 2.567, 2.569], "mean_distance_from_an_empty_site_of_Cu_to_its_neighbours_less_any_that_has_left_its_site_Å": [2.532, 2.534, 2.537]}, "barrier_eV": [0.811, 0.837, 0.781]}}, "run_times": ["PBEsol relaxation and search for lower states of the perfect supercell, in the DFT code (108 atoms): 77 s on 16 vCPUs (AMD EPYC).", "PBEsol relaxation and search for lower states, in the DFT code (107 atoms): 319 s on 16 vCPUs (AMD EPYC).", "PBEsol relaxations and searches for lower states under strain of the perfect supercell, in the DFT code, 6 runs (108 atoms): 120 to 403 s each on 16 vCPUs (AMD EPYC).", "PBEsol relaxations and searches for lower states under strain, in the DFT code, 3 runs (107 atoms): 906 to 3,650 s each on 16 vCPUs (AMD EPYC).", "PBEsol saddle search, in the DFT code (107 atoms): 634 s on 16 vCPUs (AMD EPYC).", "PBEsol saddle search and search for lower states, in the DFT code (107 atoms): 722 s on 16 vCPUs (AMD EPYC).", "PBEsol saddle searches and searches for lower states under strain, in the DFT code, 2 runs (107 atoms): 1,345 to 1,460 s each on 16 vCPUs (AMD EPYC, Intel Xeon).", "PBEsol saddle searches and searches for lower states under strain, in the DFT code, in which at least one calculation stopped for want of memory (107 atoms): 653 s on 16 vCPUs (Intel Xeon).", "PBEsol saddle searches and searches for lower states under strain, in the DFT code (107 atoms): 1,945 s on 32 vCPUs (Intel Xeon).", "r²SCAN relaxation and search for lower states of the perfect supercell, in the DFT code (108 atoms): 148 s on 16 vCPUs (AMD EPYC).", "r²SCAN relaxation and search for lower states, in the DFT code (107 atoms): 840 s on 16 vCPUs (AMD EPYC).", "r²SCAN saddle search and search for lower states, in the DFT code (107 atoms): 1,451 s on 16 vCPUs (AMD EPYC).", "RPBE relaxation and search for lower states of the perfect supercell, in the DFT code (108 atoms): 75 s on 16 vCPUs (AMD EPYC).", "RPBE relaxation and search for lower states, in the DFT code (107 atoms): 1,191 s on 16 vCPUs (Intel Xeon).", "RPBE saddle search and search for lower states, in the DFT code (107 atoms): 640 s on 16 vCPUs (AMD EPYC)."]}